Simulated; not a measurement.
{"formula": "CaMg2Ga", "space_group": "Cmcm", "property": "Bader charges", "method": {"name": "r²SCAN, with Bader's analysis of the density", "program": "our DFT code", "known_error": "In our tests on over 100 crystals, our DFT code's and VASP's mean charges of an element differed by 0.01 e in the median, and by about 0.3 e at most, in perchlorates, where our DFT code's match a calculation with all the electrons."}, "notes": ["A Bader charge is not an oxidation state: in a salt it's usually smaller, and in an alloy it also counts how the atoms share the space.", "Our own script averages the atoms' charges, and gives any maximum of the density on a bond between two like atoms of a non-metal or metalloid to those atoms.", "Electrons between the atoms, as in an electride, count as an atom's unless the density has a maximum there."], "values": {"mean_charges_e": {"Ca": 1.31, "Mg": 0.86, "Ga": -3.03}, "mean_basin_volumes_Å3": {"Ca": 16.5, "Mg": 15.7, "Ga": 48.8}}, "structure": {"cell": {"a": 4.463, "b": 10.953, "c": 7.904}, "sites": [["Ca", "4c", 0, 0.0653, 0.25], ["Mg", "8f", 0, 0.3536, 0.0569], ["Ga", "4c", 0, 0.7779, 0.25]], "relaxed_in": "r²SCAN", "starting_structure": "a calculated one from the Alexandria database"}, "ground_state": {"method": "r²SCAN", "program": "our DFT code", "energy_above_hull_meV_per_atom": 0, "magnetic_order": "none"}, "run_times": {"this_property": ["Our DFT code, r²SCAN single point with Bader charges (8 atoms, 540 k-points): 19 s on 4 vCPUs (AMD EPYC)."]}}